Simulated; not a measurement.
{"formula": "Li2C2", "space_group": "Immm", "property": "elastic stiffness", "method": {"name": "r²SCAN, from the stresses under strains of about 1% with the atoms relaxed, at 0 K", "program": "dft", "known_error": "In our tests of r²SCAN on semiconductors and insulators without moments, the bulk modulus was typically 6% from the measured one (167 crystals), and the shear modulus 4%, mostly too high (57)."}, "notes": ["The constants are the independent ones, in Voigt's notation, with x along a and y in the plane of a and b.", "The first three moduli are a polycrystal's, as Hill's means of Reuss's and Voigt's bounds, and they give the sound speeds and the Debye temperature. The hydrostatic bulk modulus is a single crystal's, in the limit of zero pressure. The minimum conductivity is Cahill's estimate of what vibrations alone would carry in the same solid fully disordered, at high temperature, and isn't the crystal's.", "An elastically stable crystal can still have unstable vibrations.", "The remaining notes are on the crystal's structure and ground state.", "The gap in r²SCAN is typically 20 to 30% too narrow, by our tests."], "structure": {"cell": {"a": 3.611, "b": 4.822, "c": 5.358}, "sites": [["Li", "4i", 0, 0, 0.2387], ["C", "4g", 0, 0.3705, 0]], "relaxed_in": "r²SCAN", "starting_structure": "a measured one from the Crystallography Open Database"}, "values": {"bulk_modulus_GPa": 43.7, "shear_modulus_GPa": 30.2, "young_modulus_GPa": 73.6, "poisson_ratio": 0.22, "elastically_stable": true, "elastic_constants_GPa": {"C11": 80.3, "C12": 8.6, "C13": 15.1, "C22": 167, "C23": 12.8, "C33": 89.0, "C44": 21.4, "C55": 28.3, "C66": 17.4}, "density_g_per_cm3": 1.35, "hydrostatic_bulk_modulus_GPa": 41.9, "bulk_modulus_bounds_GPa": [41.9, 45.5], "shear_modulus_bounds_GPa": [27.0, 33.4], "universal_anisotropy_index": 1.3, "bulk_over_shear_modulus": 1.44, "young_moduli_along_x_y_z_GPa": [77.5, 164, 85.4], "linear_compressibilities_along_x_y_z_per_TPa": [10.3, 4.79, 8.8], "longitudinal_sound_speed_km_per_s": 7.89, "transverse_sound_speed_km_per_s": 4.73, "mean_sound_speed_km_per_s": 5.23, "debye_temperature_K": 687, "minimum_lattice_thermal_conductivity_W_per_m_K": 1.9}, "measured": ["The measured bulk modulus is 39 GPa, at room temperature, by x-ray diffraction under pressure, on a powder (Efthimiopoulos et al., arXiv:1604.07715, 2016).", "A bulk modulus that is fitted to volumes under pressure depends on how fast the fit lets it rise with pressure, and can be off by several per cent. At room temperature it also tends to lie below its value at 0 K.", "Measured: bulk modulus 39 GPa (powder, synchrotron XRD in a diamond anvil cell).", "Measured: density 1.31 g/cm³ (orthorhombic, X-ray).", "Measured: density 1.3 g/cm³ (orthorhombic)."], "ground_state": {"method": "r²SCAN", "program": "dft", "energy_above_hull_meV_per_atom": 11, "magnetic_order": "none"}, "run_times": {"this_property": ["r²SCAN relaxation in a fixed cell for the elastic constants, 5 runs (4 atoms, 384 k-points): from 5 s (4 steps) to 15 s (3 steps) on 4 vCPUs, summing to 46 s.", "r²SCAN relaxation in a fixed cell for the elastic constants (4 atoms, 384 k-points, 5 steps): 3 s on one H100 GPU.", "Together these used 3.1 vCPU-minutes and 3 s of an H100."]}}